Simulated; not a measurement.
{"series": "Knocking Pt, kicked with any ligands of its own, off Pt, along the normal", "what_changes": "the face and its ending, and with them the slab", "about": "These values are gathered from the members' own records, and the series may have further members that aren't given here. A pair of members is compared in the methods that have both. The methods disagree on it if two put it in opposite orders, each by more than any stated margin, and it's otherwise too close to tell if one is within that margin. Signs are counted likewise. A percentage is null where the mean size is within the margin. Agreement between methods doesn't show that they're right.", "quantities": [{"quantity": "the least kick that takes it off, in eV", "methods_and_checks": ["Molecular dynamics in r²SCAN in VASP, on few k-points, with each threshold found to within 3%. Where surfaces are compared, each has one site, chosen for its few bonds to the host, and beside a foreign atom if any is. It needn't be the easiest site. A group's atoms all get the same velocity, and the threshold for a recoil of just one of them could be quite different. A sample was searched again in other functionals. Three thresholds in r²SCAN were checked against electron-beam damage. A threshold's largest part is the energy to free an atom, which was checked by 24 elements' cohesive energies, without zero-point or spin–orbit terms. In r²SCAN those are a mean of 0.36 eV (6%) off, and the differences between elements 0.51 eV (25%), of which 94% have the right sign. The three thresholds meet the marks that were set beforehand, but those differences miss theirs, of 20%, so a comparison between elemental solids is rough."], "members": [{"member": "Pt(111), with a quarter layer of O in fcc hollows (2×2): Pt from atom 48, with 10 bonds to O and Pt", "note": "It probably has to squeeze past another atom.", "r²SCAN": 8.08}, {"member": "bare Pt(100): Pt from atom 64, with 8 bonds to Pt", "r²SCAN": 7.11}, {"member": "bare Pt(110): Pt from atom 56, with 7 bonds to Pt", "note": "Its own record lists doubts.", "r²SCAN": 6.79}, {"member": "bare Pt(111): Pt from atom 48, with 9 bonds to Pt", "note": "Its own record lists doubts.", "r²SCAN": 7.47}]}, {"quantity": "the frozen removal energy, in eV", "methods_and_checks": ["In VASP, on few k-points. The energy to take the kicked atoms far away with every atom frozen, theirs and the slab's, as single points on the r²SCAN structure. The slab and the free atoms are each neutral, and each the lowest that a few starting spins led to. The other methods start from r²SCAN's electronic states, and only rVV10 has long-range dispersion. Nothing relaxes, so it's more than a desorption energy. It can't be measured."], "members": [{"member": "Pt(111), with a quarter layer of O in fcc hollows (2×2): Pt from atom 48, with 10 bonds to O and Pt", "r²SCAN": 6.96, "r²SCAN+rVV10": 7.4, "PBEsol": 7.9, "RPBE": 5.6}, {"member": "bare Pt(100): Pt from atom 64, with 8 bonds to Pt", "r²SCAN": 6.57, "r²SCAN+rVV10": 6.99, "PBEsol": 7.46, "RPBE": 5.47}, {"member": "bare Pt(110): Pt from atom 56, with 7 bonds to Pt", "note": "Its own record lists doubts.", "r²SCAN": 6.08, "r²SCAN+rVV10": 6.49, "PBEsol": 6.95, "RPBE": 5.02}, {"member": "bare Pt(111): Pt from atom 48, with 9 bonds to Pt", "note": "Its own record lists doubts.", "r²SCAN": 7.06, "r²SCAN+rVV10": 7.49, "PBEsol": 7.94, "RPBE": 5.87}], "agreement": {"margin": 0.1, "all methods": {"on_each_member's_sign": {"agree": 4, "disagree": 0}, "on_each_pair's_order": {"agree": 5, "disagree": 0, "too_close_to_tell": 1}}, "r²SCAN+rVV10 against r²SCAN": {"on_each_member's_sign": {"agree": 4, "disagree": 0}, "on_each_pair's_order": {"agree": 5, "disagree": 0, "too_close_to_tell": 1}, "mean_difference": 0.425, "mean_absolute_difference_as_percent_of_the_mean_size": 6.4, "mean_absolute_difference_in_changes_between_members_as_percent_of_their_mean_size": 3.0}, "PBEsol against r²SCAN": {"on_each_member's_sign": {"agree": 4, "disagree": 0}, "on_each_pair's_order": {"agree": 5, "disagree": 0, "too_close_to_tell": 1}, "mean_difference": 0.895, "mean_absolute_difference_as_percent_of_the_mean_size": 13.4, "mean_absolute_difference_in_changes_between_members_as_percent_of_their_mean_size": 6.6}, "RPBE against r²SCAN": {"on_each_member's_sign": {"agree": 4, "disagree": 0}, "on_each_pair's_order": {"agree": 5, "disagree": 0, "too_close_to_tell": 1}, "mean_difference": -1.18, "mean_absolute_difference_as_percent_of_the_mean_size": 17.7, "mean_absolute_difference_in_changes_between_members_as_percent_of_their_mean_size": 29.7}}}]}